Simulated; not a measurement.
{"formula": "Ba2GeS4", "space_group": "Pnma", "property": "point defect", "of": {"defect": "Ge on S's site", "site": ["S", "4c", 0.0161, 0.25, 0.9048]}, "method": {"name": "r²SCAN+rVV10 supercell at one k-point, searched from several starting structures in PBEsol, corrected for its size, and set against HSE06's band edges", "program": "VASP 6.6.1, with our DFT code for the band edges and the permittivity, and pydefect 0.10.1 for the correction"}, "notes": ["Charges from +4 to −2 were calculated, in a supercell of 56 atoms whose images lie 11.3 Å apart. There, at one mean-value k-point, away from Γ, VASP relaxed 23 defect structures with PBEsol, and then, with r²SCAN+rVV10, the best at each charge that the defect held. A relaxation stops, often at its first step in the second functional, once it is predicted to gain under 4 meV more in the first or 8 meV in the second, and that gain is counted. One that runs out of steps may have up to 50 meV left. The size correction (after Kumagai and Oba) uses a static permittivity of 13 to 21 by axis. Of three sites it is on the one that is lowest at a charge of −2, by 0.33 and 0.68 eV in PBEsol. Its other charges were started only there, and on another site its levels may differ.", "Only the nearest neighbours are listed, so longer bonds may be left out.", "The remaining notes are on the crystal's structure and ground state.", "A real form can lie above another if it is made at high pressure or temperature. DFT can also misrank two forms, as r²SCAN puts rutile above anatase, and hcp Co above bcc.", "The gap in r²SCAN+rVV10 is typically 20 to 30% too narrow, by our tests."], "caution": "Some of these results are doubtful; see the notes after them.", "structure": {"cell": {"a": 8.963, "b": 6.831, "c": 12.279}, "sites": [["Ba", "4c", 0.0186, 0.25, 0.1704], ["Ba", "4c", 0.3738, 0.25, 0.9179], ["Ge", "4c", 0.2725, 0.25, 0.5754], ["S", "4c", 0.0161, 0.25, 0.9048], ["S", "4c", 0.1877, 0.25, 0.4062], ["S", "8d", 0.1743, 0.5131, 0.6471]], "relaxed_in": "r²SCAN+rVV10", "starting_structure": "a measured one from the Crystallography Open Database"}, "values": {"stable_charges": null, "transition_levels": null, "formation_energy_with_fermi_level_at_valence_band_top_eV": null, "formation_energy_with_fermi_level_in_mid_gap_eV": null}, "ground_state": {"method": "r²SCAN+rVV10", "program": "our DFT code", "energy_above_hull_meV_per_atom": 15, "magnetic_order": "none"}, "notes_on_the_results": {"notes": ["The band edges are HSE06's, by our DFT code, 3.4 eV apart. Aligned by the mean electrostatic potential, HSE06's valence-band top lies 0.38 eV below r²SCAN+rVV10's, and its conduction-band bottom 0.23 eV above r²SCAN+rVV10's, whose gap is 2.76 eV with the supercell's settings. Unless it is said below, a deep level stays put while those edges move, so its depth changes by that edge's shift.", "The defect's levels aren't settled, since at a charge of +4, +3, +2 and 0 the whole cell rearranged. Started from the same rearrangement, the perfect supercell falls by 0.11 eV in PBEsol, so at the search's rough settings the crystal itself isn't stable.", "The study goes on without counting those runs of the defect, so none of the numbers below is settled. That leaves no calculated state at a charge of +4 and +3, though one there may be stable. It may lie far lower, so any formation energy below may be far too high, and any charge beyond those that were calculated is a guess. As the Fermi level rises through the gap, the defect's charge goes from +2 to +1, then −1, then −2. (+2/+1) lies 1.08 eV above the valence-band top and 2.29 eV below the conduction-band bottom. (+1/−1) lies 2.08 eV above the valence-band top and 1.28 eV below the conduction-band bottom. It takes more than one electron at once, but there the charge 0 lies 0.08 eV higher, so near that a negative U isn't shown. (−1/−2) lies 2.66 eV above the valence-band top and 0.70 eV below the conduction-band bottom.", "At a charge of −2, it has 1 Ge at 2.29 Å and 1 Ba at 3.15 Å, where S had 1 Ge at 2.20 Å and 1 Ba at 3.21 Å, and lies 0.3 Å off the site. At a charge of −1, with one unpaired electron and 63% of the atoms' spin on one Ge, it has 1 Ge at 2.36 Å and 1 Ba at 3.26 Å, where S had 1 Ge at 2.20 Å and 1 Ba at 3.21 Å, and lies 0.4 Å off the site. At a charge of +1, with one unpaired electron and 65% of the atoms' spin on one Ge, it has 1 S at 2.38 Å and 1 Ge at 2.41 Å, where S had 1 Ge at 2.20 Å, and lies 0.4 Å off the site, and one S atom has moved 1.5 Å towards the defect's site. At a charge of +2, it has 2 S at 2.42 Å and 1 Ge at 2.64 Å, where S had 1 Ge at 2.20 Å, and lies 1.1 Å off the site.", "Formation energy, not settled: 2.41 eV with the Fermi level in mid-gap (−0.35 eV at the valence-band top and 0.83 eV at the conduction-band bottom), under the conditions of growth that favour the defect most, with chemical potentials, counted from the elements at 0 K, of 0.00 eV for Ge and −0.96 eV for S, in equilibrium with elemental Ge and solid Ba₃GeS₅ from the Materials Project. Under the conditions that favour it least, it costs 2.55 eV more. Where the energy is below zero, the defect would form until it had moved the Fermi level.", "At a charge of −1 the defect can capture a hole from the valence-band top, which frees 2.00 eV. Its luminescence isn't settled, since its levels aren't, so these numbers are only for information. The atoms then move, by 15.8 amu^½ Å in mass-weighted distance, and give 1.08 eV to phonons, so the emission peaks at 0.92 eV. Of that relaxation, 0.23 eV is the correction for the cell's size, mostly for the ions' polarisation beyond it. The motion and its forces are only those within the cell. By the forces that set off that motion, the phonons' mean energy is 13 meV, and so the Huang–Rhys factor is 81. That makes the band 0.28 eV wide at half its height in the cold, and 0.56 eV at 300 K. The two states' parabolas cross 0.20 eV up, which is the classical barrier to capture without light. Any error in HSE06's gap passes into these energies. This capture is at the level (0/−1), 2.00 eV above the valence-band top and 1.36 eV below the conduction-band bottom. That isn't among the levels above, since the state at a charge of 0 misses being stable by 0.08 eV where it comes nearest. In that state, it has 1 Ge at 2.36 Å, 1 S at 2.54 Å and 1 Ba at 3.30 Å, where S had 1 Ge at 2.20 Å and 1 Ba at 3.21 Å, and lies 0.5 Å off the site, and one S atom has moved 1.3 Å towards the defect's site.", "At a charge of +4, +3, +2, +1, 0 and −2 at least one starting structure didn't settle, or rearranged the whole cell, and is left out.", "These further numbers aren't settled. States at a charge of +4, +3, +2 and 0 aren't counted, since the whole cell rearranged. If they are counted, then by r²SCAN+rVV10's own states, at +4, +3, +2, +1, 0, −1 and −2, (+4/+2) lies 0.53 eV above the valence-band top, (+2/0) lies 1.49 eV below the conduction-band bottom, (0/−1) lies 0.88 eV below the conduction-band bottom and the uncounted state at a charge of +3 misses being stable by 0.75 eV. A rearranged cell's energy may include the 0.11 eV that the perfect supercell gains too. The formation energy in mid-gap is then 2.02 eV, under the conditions of growth that favour the defect most.", "The remaining notes are on the crystal's structure and ground state.", "The crystal lies 15 meV per atom above another structure of this formula, one built by analogy with a form of Sr₂GeS₄, in space group P2_1/m."], "on_the_method": {"known_error": "This sort of defect wasn't checked systematically, but donors' levels deeper than 0.1 eV were 0.4 eV from measured ones on average, and anion vacancies' 0.6 eV; formation energies were 0.5 eV off for Schottky and Frenkel pairs, nearly all in halides, and a like calculation of neutral oxygen vacancies was 0.8 eV off."}}, "run_times": {"this_property": ["Our DFT code, r²SCAN single point (28 atoms, 18 k-points): 24 s on 4 vCPUs (AMD EPYC).", "Our DFT code, r²SCAN single point (28 atoms, 48 k-points): 8 s on 16 vCPUs (AMD EPYC).", "Our DFT code, r²SCAN single point with band energies, 2 runs (28 atoms, 18 k-points): 13 s (bands at 19 k-points) and 22 s (bands at 44 k-points) on 16 vCPUs (AMD EPYC).", "Our DFT code, HSE06 single point with band energies (28 atoms, 18 k-points, bands at 1 k-point): 3.6 min on 32 vCPUs (AMD EPYC).", "Our DFT code, r²SCAN single point with band energies (28 atoms, 32 k-points, bands at 4 k-points): 14 s on 16 vCPUs (AMD EPYC).", "Our DFT code, r²SCAN DFPT Γ-point phonons, permittivity and Born charges with their ground state (28 atoms, 24 k-points, further k-points of its own for the field's response): 3.8 min on 16 vCPUs (AMD EPYC).", "pydefect, finite-size charge corrections, 28 runs: 2 to 3 s each on 4 vCPUs (AMD EPYC), summing to 66 s.", "Its runs, timed or not, include those on the perfect crystal, and any on an element, but not those behind its hull of competing phases."]}}